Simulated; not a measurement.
{"formula": "SrNiO3", "space_group": "P6_3/mmc", "property": "vacancy", "of": {"defect": "Ni vacancy", "charge": 0}, "method": {"name": "r²SCAN+U (U = 2.4 eV on Ni) supercell, relaxed in a fixed cell", "program": "dft", "known_error": ""}, "notes": ["It is in a supercell of 80 atoms that repeats every 10.8 Å.", "With a U, the energy of elemental Ni has a shift that is fitted to measured formation enthalpies.", "In the compound the chemical potential of Ni is at most its element's, and wherever it is lower, the vacancy costs less by as much.", "Only the neutral defect was calculated, though in a crystal with a gap a charged one may cost less.", "The remaining notes are on the crystal's structure and ground state.", "In a compound of low-spin Fe, Co or Ni without moments, the gap in r²SCAN+U can be too wide as well as too narrow."], "caution": "Some of these results are doubtful; see the notes after them.", "structure": {"cell": {"a": 5.379, "c": 4.735}, "sites": [["Sr", "2c", "1/3", "2/3", 0.25], ["Ni", "2a", 0, 0, 0], ["O", "6h", 0.8459, 0.6918, 0.25]], "relaxed_in": "r²SCAN+U (U = 2.4 eV on Ni)", "starting_structure": "a calculated one from the Materials Cloud three-dimensional crystals database, as copied in the data set Massive Atomic Diversity"}, "values": {"formation_energy_with_its_atom_put_in_its_element_eV": 4.18, "element_as": "Ni's fitted energy", "change_of_net_moment_muB": 0.0}, "ground_state": {"method": "r²SCAN+U", "program": "dft", "energy_above_hull_meV_per_atom": 17, "magnetic_order": "none"}, "notes_on_the_results": {"notes": ["Another defect let the crystal relax to a form that is 13 meV per atom lower, so the crystal is unstable at 0 K, and these numbers are for the undistorted form.", "Relaxing moves the nearest atoms: 6 O by between 0.39 Å inwards and 0.41 Å outwards. The distances that shorten by 0.4 Å or more, to under 3.6 Å, are 2 O–O from 2.77 to 1.42 Å, 4 Ni–O from 3.83 to 2.85 Å, 2 O–O from 3.72 to 2.95 Å and 4 O–O from 4.00 to 3.60 Å.", "The crystal's gap in r²SCAN+U is 1.76 eV, and the vacancy leaves no level deep in it, and no free electrons or holes. Its filled levels lie up to about 0.3 eV above the valence band.", "If Ni's charge in the crystal is +4, as was assumed, its vacancy leaves four holes. A U can hold them on single atoms, so relaxations were started with them on chosen atoms, and with none chosen. In the lowest, no single atom with a U takes up much of them. Of the four starts, one ended in that state. The start on 2 Ni at 2.4 Å and 2 Ni at 4.7 Å ended with them on no single atom with a U, 1.04 eV higher, and with a net moment of 2.0 μB in the cell against the lowest's 0.0. The start on 1 Ni at 2.4 Å, 2 Ni at 4.7 Å and 1 Ni at 5.4 Å ended with them on no single atom with a U, 0.41 eV higher, and with a net moment of 2.0 μB in the cell against the lowest's 0.0. The start on 2 Ni at 4.7 Å and 2 Ni at 5.4 Å ended with them on no single atom with a U, 1.11 eV higher. No start put a lone hole on a single anion. Other placements may be lower.", "A learned potential (PET-OMat) finds the crystal itself ready to distort, which may be its own error, so DFT started from the undistorted crystal. There was no general search for other minima, and one may be lower. Two further starting structures for DFT had a new bond between two of the vacancy's anions. One of those gave the lowest form. Also relaxed: the same site from the undistorted crystal, 0.78 eV higher (its largest move is Ni's 0.59 Å); the same site from a starting structure with bonded anions, 0.80 eV higher (its largest move is O's 0.87 Å, its shortest new contact is O–O at 1.41 Å and its highest filled level lies about 0.4 eV above the valence band).", "The remaining notes are on the crystal's structure and ground state.", "The crystal lies 17 meV per atom above another structure of this formula, one from our own calculations in space group Pnma."]}, "run_times": {"this_property": ["The learned potential PET-OMat, relaxations of a supercell with a vacancy (79 atoms, 1 defect position): 60 s on 16 vCPUs (AMD EPYC).", "r²SCAN+U relaxation in a fixed cell, 20 runs (9 k-points): from 39 s (80 atoms, 6 steps) to 4.1 min (79 atoms, spin-polarised, 13 steps) on 16 vCPUs (AMD EPYC), summing to 45 min.", "r²SCAN+U single point, 2 runs (10 atoms): 8 s (72 k-points) and 9 s (128 k-points) on 4 vCPUs (AMD EPYC).", "r²SCAN+U single point (79 atoms, 16 k-points): 35 s on 16 vCPUs (AMD EPYC).", "Together these used 13 vCPU-hours.", "Its runs, timed or not, include those on the perfect crystal, but not any shared ones behind its element's energy."]}}